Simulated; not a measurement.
{"formula": "La2Ag6Al9", "space_group": "P6/mmm", "property": "orbital make-up of the electronic states", "method": {"name": "r²SCAN, with Löwdin's projections of the states", "program": "our DFT code", "known_error": "In our tests on 61 crystals, our DFT code and VASP agreed within 0.05 eV on a centre and 1 point on a share nine times in ten, but another choice of orbitals often changes a share by 10 to 60% of itself, and typically moves a centre by 0.1 eV, or by 0.3 for an early metal's d and 0.7 for a metal's p."}, "notes": ["Our DFT code projects the states on free atoms' orbitals, made orthogonal by Löwdin's method, and our own script averages over energy, so counts and shares are approximate.", "A shell's centre is the mean energy of the middle 80% of its filled states, over all its element's atoms, and its marks are the means around their 10% and 90% points. Its count includes its share of the bonds, so a formally empty shell has one too.", "Energies are from the Fermi level, and states are counted down to −12 eV, or −17 for La 5d and Al 3p. A shell may have gaps between its marks, so its centre is a mean and needn't be a level. Weight in a distant band can pull a mark far out, and the centre too.", "Densities of states are of both spins, and are converged to about 5%, except beside narrow peaks and in dips. Those at the Fermi level are averaged over about 0.1 eV, so beside a steep edge they take in its tail.", "The rest of the states lies in shells that aren't named, such as most elements' outer s, or in no orbital, as between the atoms. Most metals' empty p shells aren't projected on, so their neighbours' counts and shares take in part of that weight.", "The d shell of La is wide enough to take in part of the neighbours' states, so its weight in the filled states and at the Fermi level can be too high.", "The f shell of La is empty in the free atom, so its count is mixed in from other states, and its weight in the filled states and at the Fermi level depends much on the projection."], "structure": {"cell": {"a": 5.548, "c": 13.194}, "sites": [["La", "2e", 0, 0, 0.3357], ["Ag", "2c", "1/3", "2/3", 0], ["Ag", "4h", "1/3", "2/3", 0.3323], ["Al", "3g", 0.5, 0, 0.5], ["Al", "6i", 0.5, 0, 0.1629]], "relaxed_in": "r²SCAN", "starting_structure": "a calculated one from the Alexandria database"}, "values": {"filled_shells": {"La 5d": {"electrons_per_atom": 2.3, "centre_eV": -2.36, "lower_mark_eV": -6.6, "upper_mark_eV": -0.4}, "La 4f": {"electrons_per_atom": 0.1, "centre_eV": -1.97, "lower_mark_eV": -6.1, "upper_mark_eV": -0.2}, "Ag 4d": {"electrons_per_atom": 9.7, "centre_eV": -5.75, "lower_mark_eV": -6.6, "upper_mark_eV": -4.6}, "Al 3p": {"electrons_per_atom": 2.4, "centre_eV": -3.18, "lower_mark_eV": -7.3, "upper_mark_eV": -0.7}}, "states_at_the_fermi_level_per_eV_per_atom": 0.3, "mean_states_per_eV_per_atom_in_ranges_from_the_fermi_level": {"−1.5 to 0 eV": 0.41, "−0.3 to 0 eV": 0.28, "0 to 0.3 eV": 0.3, "0 to 1.5 eV": 0.39}, "shares_at_the_fermi_level_percent": {"Al 3p": 50, "La 5d": 20, "Ag 4d": 5, "La 4f": 3, "the rest": 21}, "states_at_the_fermi_level_per_eV_per_atom_of_its_element": {"La 5d": 0.52, "La 4f": 0.078, "Ag 4d": 0.046, "Al 3p": 0.29}}, "ground_state": {"method": "r²SCAN", "program": "our DFT code", "energy_above_hull_meV_per_atom": 101, "magnetic_order": "none"}, "notes_on_the_results": {"notes": ["Within 1.5 eV of the Fermi level the density of states, per eV and atom and averaged over about 0.1 eV, is highest (0.58) at −1.20 eV. It stays above half of that from −2.78 to −0.23 eV, which reaches beyond those 1.5 eV. Within 1.5 eV of the Fermi level it is lowest (0.27) at −0.15 eV."]}, "run_times": {"this_property": ["Our DFT code, r²SCAN single point with density of states (17 atoms, 192 k-points, 980-point k-mesh for the density of states): 30 s on 16 vCPUs (Intel Xeon)."]}}